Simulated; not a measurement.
{"formula": "Mn2Pd7Au3", "space_group": "Fmmm", "property": "vacancy", "of": {"defect": "Mn vacancy", "charge": 0}, "method": {"name": "r²SCAN supercell, relaxed in a fixed cell", "program": "dft", "known_error": "In 25 pure metals the vacancy's energy was 0.3 eV from the measured one on average and up to 1.1 eV off; no alloy or metallic compound was checked, and of magnetic compounds only two oxides, whose O vacancies were 0.3 and 0.9 eV too high."}, "notes": ["It is in an antiferromagnetic supercell of 48 atoms that repeats every 9.3 Å.", "In the compound the chemical potential of Mn is at most its element's, and wherever it is lower, the vacancy costs less by as much.", "The values leave out spin–orbit coupling.", "The remaining notes are on the crystal's structure and ground state.", "r²SCAN can give a metal moments that are too large, or that the real one lacks, and can choose the wrong order."], "caution": "The crystal's structure or ground state is in some doubt; see the notes after the results.", "structure": {"cell": {"a": 5.64, "b": 7.796, "c": 16.965}, "sites": [["Mn", "8i", 0, 0, 0.3329], ["Pd", "4a", 0, 0, 0], ["Pd", "8f", 0.25, 0.25, 0.25], ["Pd", "16j", 0.25, 0.25, 0.0845], ["Au", "4b", 0, 0, 0.5], ["Au", "8i", 0, 0, 0.1666]], "relaxed_in": "r²SCAN", "starting_structure": "a calculated one from the Alexandria database"}, "values": {"formation_energy_with_its_atom_put_in_its_element_eV": 2.5, "the_same_with_no_atom_moved_eV": 2.52, "element_as": "antiferromagnetic δ-Mn (space group Im-3m, lower in r²SCAN than its usual form)", "change_of_net_moment_muB": 5.1}, "ground_state": {"method": "r²SCAN", "program": "dft", "energy_above_hull_meV_per_atom": 10, "magnetic_order": "antiferromagnetic"}, "notes_on_the_results": {"notes": ["Relaxing moves the nearest atoms: 8 Pd by under 0.01 Å; 4 Au by 0.05 Å inwards.", "A learned potential (PET-OMat) gave DFT its first guess, and found no other low minimum by pushing the atoms around this vacancy.", "The remaining notes are on the crystal's structure and ground state.", "A non-collinear magnetic order, of which none was calculated, is likely to be lower."]}, "run_times": {"this_property": ["The learned potential PET-OMat, relaxations of a supercell with a vacancy (47 atoms, 1 defect position): 26 s on 16 vCPUs (AMD EPYC).", "r²SCAN relaxation in a fixed cell, 2 runs (24 k-points, spin-polarised): 59 s (47 atoms, 3 steps) and 68 s (48 atoms, 4 steps) on 16 vCPUs (AMD EPYC).", "r²SCAN single point, 4 runs (spin-polarised): from 19 s (24 atoms, 48 k-points) to 4.0 min (47 atoms, 192 k-points) on 16 vCPUs (AMD EPYC), summing to 6.7 min.", "Together these used 2.5 vCPU-hours.", "Its runs, timed or not, include those on the perfect crystal, but not any shared ones behind its element's energy."]}}